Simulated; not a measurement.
{"formula": "Ca2CuRuO6", "space_group": "P2_1/c", "property": "magnetic ground state among collinear orders", "method": {"name": "r²SCAN", "program": "dft", "known_error": "On insulators without a U in our tests, it told rightly whether a magnet has a net moment or is an antiferromagnet in 124 of 135, missed measured ordered moments by 0.4 μB on average, and gave an order to 9 of 22 that really have none. Its competing phases and elements may have used one too. Put on one zero, their energies agreed within 0.13 meV per atom in nine of ten, but about one magnetic run in fifty ended in another state."}, "notes": ["The moments are spins alone, and a site's is that within a sphere whose radius is about 0.4 of its atom's shortest bond. That holds only a third to three quarters of a 4d or 5d ion's spin.", "r²SCAN binds monovalent Cu in oxides too weakly against divalent Cu and the metal, by about 0.1 eV for each Cu atom in our test against measurement. So it makes Cu₂O unstable against CuO and Cu, though the real one is stable."], "caution": "Some of these results are doubtful; see the notes after them.", "structure": {"cell": {"a": 5.322, "b": 5.499, "c": 9.24, "beta": 124.95}, "sites": [["Ca", "4e", 0.2343, 0.0587, 0.7486], ["Cu", "2a", 0, 0, 0], ["Ru", "2d", 0.5, 0, 0.5], ["O", "4e", 0.1582, 0.1977, 0.454], ["O", "4e", 0.2573, 0.7086, 0.451], ["O", "4e", 0.3454, 0.026, 0.2532]], "relaxed_in": "r²SCAN", "starting_structure": "a calculated one from the Alexandria database"}, "values": {"magnetic_order": "ferrimagnetic", "kind_of_order_is_decided_in_this_method": true, "net_moment_μB_per_formula_unit": 1.0, "magnetisation_T": 0.11, "site_moments_μB": {"Cu": -0.87, "Ru": 1.35}, "list_of_orders": [{"order": "the ground state's order (spins opposed in all of the Cu–Ru pairs at 3.79 Å, all at 3.83 Å and none of the Cu–Cu pairs at 5.34 Å)", "energy_meV_per_magnetic_atom": -96}, {"order": "spins opposed in half of the Cu–Ru pairs at 3.79 Å, all at 3.83 Å and none of the Cu–Cu pairs at 5.34 Å", "energy_meV_per_magnetic_atom": -81}, {"order": "spins opposed in none of the Cu–Ru pairs at 3.79 Å, all at 3.83 Å and none of the Cu–Cu pairs at 5.34 Å", "energy_meV_per_magnetic_atom": -64}, {"order": "parallel spins", "energy_meV_per_magnetic_atom": 0}]}, "ground_state": {"method": "r²SCAN", "program": "dft", "energy_above_hull_meV_per_atom": 31}, "notes_on_the_results": {"notes": ["By their coarse meshes of k-points, the list's energies can be several meV off.", "Spins are opposed in all of the Cu–Ru pairs at 3.79 Å and in all at 3.83 Å. The pairs that O bridges at over 140° are Cu–O–Ru at 3.79 Å (150°) and 3.83 Å (149 to 150°), all opposed.", "This is the lowest state found from 21 collinear starts. The list's distances and energies, per Cu or Ru atom, are from rougher runs with fewer k-points, on the structure relaxed from parallel spins. With the two compared states relaxed and with the full k-points, this state lies 97 meV per Cu or Ru atom below parallel spins. The list leaves out further states, from −61 up.", "Without a U, the gap in r²SCAN of a compound with moments on an open d shell can be several times too narrow.", "The ground state leaves out spin–orbit coupling, which is strong on Ru, and can change or remove the moments, and with them the order and any gap."]}}